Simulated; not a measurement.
{"formula": "PrBO3", "space_group": "Pnma", "property": "lattice thermal conductivity", "of": {"temperature_K": 600}, "method": {"name": "the phonons' Boltzmann equation with three-phonon, four-phonon and isotope scattering, and wave-like tunnelling between branches, on forces from r²SCAN", "program": "Our DFT code, phono3py 4.13 and FourPhonon 1.3, with our own scripts for the force constants", "known_error": "In our test of r²SCAN near 300 K on 7 crystals with such strongly damped phonons, it was typically a factor of 1.4 from the measured value, and mostly too low."}, "notes": ["The crystal is taken as perfectly ordered, and any mixing of its elements on one kind of site, as in a solid solution, would usually lower the conductivity, and greatly if their masses differ widely.", "The conductivity is a mean over directions, for the perfect lattice as it is at 0 K, whether or not that survives to this temperature.", "The force constants were fitted to the forces in 70 randomly displaced supercells, with Born charges found by perturbation theory in our DFT code with r²SCAN.", "The strongest bonds set the cubic forces' share, which says little of a loosely held atom.", "The carriers' medians are weighted by the heat that each mode carries, and that of the free path needn't be the product of the other two. These medians follow whichever modes still carry the heat, so more scattering can raise them.", "Branches are counted from the lowest at each wavevector.", "The phonons' mesh has 315 wavevectors, and a listed mode's share of the heat is that of all its equivalent wavevectors together. The modes nearest Γ also stand for the longer waves that the mesh misses, so their shares, and those of the lowest frequencies, depend on the mesh.", "Tunnelling between branches is in the conductivity, and is left out of the shares of the heat and of the medians.", "The 4f levels of Pr, which scatter phonons and hold heat in a real crystal, are left out.", "An element's sites are numbered in the order in which the structure lists them.", "Wavevectors q are in the reciprocal axes of the conventional cell.", "Our tests of these vibrations against measurement had no crystal with a partly filled 4f shell in the core.", "The remaining notes are on the crystal's structure and ground state.", "Pr is calculated as trivalent, with its 4f electrons held in the core, so their moment and levels are left out. Its PAW file is pslibrary's, regenerated with an added f projector that was set by agreement with VASP.", "Pr's filled 4f level can really lie above the anions' bands, and narrow the gap greatly.", "The gap in r²SCAN is usually too narrow, unless a real 4f level lies inside it."], "caution": "Some of these results are doubtful; see the notes after them.", "values": {"conductivity_W_per_m_K": 2.3, "conductivity_by_axis_W_per_m_K": {"a": 2.4, "b": 2.3, "c": 2.4}, "isotopically_pure_conductivity_W_per_m_K": 2.6, "conductivity_in_100_nm_grains_W_per_m_K": 2.0, "conductivity_by_axis_within_one_100_nm_grain_W_per_m_K": {"a": 1.9, "b": 2.1, "c": 2.1}, "frequency_below_which_heat_is_carried_in_100_nm_grains_cm-1": {"50%": 79, "90%": 299}, "percent_of_heat_by_the_lowest_three_branches_in_100_nm_grains": 58, "lattice_thermal_diffusivity_mm2_per_s": 0.79, "isochoric_heat_capacity_MJ_per_m3_K": 2.94, "heat_carriers": {"median_free_path_nm": 7.1, "median_speed_km_per_s": 3.0, "median_lifetime_ps": 2.4, "percent_of_heat_capacity_that_carries_half_the_heat": 1.0}, "frequency_below_which_heat_is_carried_cm-1": {"50%": 69, "90%": 273}, "percent_of_heat_by_frequency_cm-1": {"0 to 100": 66, "100 to 200": 16, "200 to 300": 9, "300 to 400": 1, "400 to 500": 0, "500 to 600": 0, "600 to 700": 1, "700 to 800": 4, "over 800": 2}, "percent_of_heat_by_branch": {"1": 21, "2": 20, "3": 23, "4": 2, "5": 4, "6": 1, "7 to 60": 29}, "modes_that_carry_the_most_heat": [{"branch": 3, "at": "q = (1/7, 0, 0)", "equivalent_wavevectors": 2, "frequency_cm-1": 42, "speed_km_per_s": 5.0, "lifetime_ps": 22, "percent_of_heat": 6.1}, {"branch": 3, "at": "q = (0, 0, 1/5)", "equivalent_wavevectors": 2, "frequency_cm-1": 47, "speed_km_per_s": 5.7, "lifetime_ps": 7.3, "percent_of_heat": 2.7}, {"branch": 3, "at": "q = (1/7, 0, 1/5)", "equivalent_wavevectors": 4, "frequency_cm-1": 68, "speed_km_per_s": 5.5, "lifetime_ps": 3.8, "percent_of_heat": 2.1}, {"branch": 1, "at": "q = (1/7, 1/9, 0)", "equivalent_wavevectors": 4, "frequency_cm-1": 36, "speed_km_per_s": 3.1, "lifetime_ps": 12, "percent_of_heat": 2.1}, {"branch": 3, "at": "q = (1/7, 1/9, 1/5)", "equivalent_wavevectors": 8, "frequency_cm-1": 80, "speed_km_per_s": 5.3, "lifetime_ps": 2.2, "percent_of_heat": 2.1}, {"branch": 2, "at": "q = (0, 1/9, 0)", "equivalent_wavevectors": 2, "frequency_cm-1": 26, "speed_km_per_s": 3.6, "lifetime_ps": 17, "percent_of_heat": 2.1}, {"branch": 3, "at": "q = (0, 1/9, 1/5)", "equivalent_wavevectors": 4, "frequency_cm-1": 69, "speed_km_per_s": 6.1, "lifetime_ps": 3.0, "percent_of_heat": 2.0}, {"branch": 1, "at": "q = (1/7, 0, 1/5)", "equivalent_wavevectors": 4, "frequency_cm-1": 29, "speed_km_per_s": 2.5, "lifetime_ps": 17, "percent_of_heat": 1.9}], "heat_capacity_weighted_anharmonic_linewidth_percent_of_frequency": 5.3, "cubic_forces_at_classical_thermal_displacements_percent_of_harmonic": 19, "four_phonon_percent_of_heat_carrying_phonons_scattering": 12, "tunnelling_percent_of_conductivity": 20}, "structure": {"cell": {"a": 5.799, "b": 5.074, "c": 8.178}, "sites": [["Pr", "4c", 0.2428, 0.25, 0.0846], ["B", "4c", 0.0837, 0.25, 0.7384], ["O", "4c", 0.0992, 0.25, 0.5717], ["O", "8d", 0.0878, 0.0167, 0.8234]], "relaxed_in": "r²SCAN", "starting_structure": "a calculated one from the Materials Project"}, "ground_state": {"method": "r²SCAN", "program": "our DFT code", "energy_above_hull_meV_per_atom": 0, "magnetic_order_without_4f_moments": "none"}, "notes_on_the_results": {"notes": ["The conductivity would be 13% higher without four-phonon scattering, and unchanged in the relaxation-time approximation.", "Our own correction for the longest sound waves, which phono3py's mesh samples poorly, gives 12% of the conductivity.", "The grains' walls are taken to scatter every phonon. The conductivity in grains includes 0.46 W/(m K) of tunnelling, which was calculated again with the walls' scattering added to the modes' widths. The values by axis within one grain include tunnelling.", "Tunnelling isn't calculated again for the mean values without four-phonon scattering and with one isotope of each element, but is held at 0.46 W/(m K).", "By the fitted force constants, the lowest optical mode at Γ is 107 cm⁻¹, moving the atoms mostly along b, with 99% of its kinetic energy on Pr; and the lowest mode of the waves that double the cell, at q = (0, 0, 1/2), is 68 cm⁻¹, moving the atoms mostly along b, with 78% of its kinetic energy on Pr and 18% on O (13% on O2). A mode can be low because its atoms are heavy, so these shares needn't show which atom is held most loosely.", "At 600 K its phonons are strongly damped. Heat then also shifts their frequencies, which is left out, and can change the value by a third or more.", "A separate calculation of its harmonic spectrum, by frozen waves, found no imaginary mode at its own wavevectors.", "The remaining notes are on the crystal's structure and ground state.", "Only estimates put some other structures of this formula higher, so one may still be lower. They rest on stored DFT results in VASP's r²SCAN, shifted by a fit to the scale of our DFT code's r²SCAN. Only the shift depends on structures that a learned potential relaxed."]}, "run_times": {"this_property": ["Drawing of randomly displaced supercells: 2 s on 4 vCPUs (AMD EPYC).", "Our DFT code, r²SCAN single point, 68 runs: from 9 s (80 atoms, 4 k-points) to 31 s (100 atoms, 2×2×2 k-mesh) on 16 vCPUs, summing to 18 min.", "Our DFT code, r²SCAN single point, 6 runs (60 atoms, 6 k-points): 23 to 30 s each on 4 vCPUs (AMD EPYC), summing to 2.7 min.", "Our DFT code, r²SCAN DFPT permittivity and Born charges with their ground state (20 atoms, 36 k-points, 144-point k-mesh for the field's response in a reduced basis): 95 s on 16 vCPUs (AMD EPYC).", "phono3py and FourPhonon, phonon Boltzmann transport with three-phonon scattering and randomly sampled four-phonon processes, after a fit of force constants to given forces (20 atoms, 315 three-phonon q-points): 4.3 min on 16 vCPUs (AMD EPYC).", "Together these used 6.5 vCPU-hours."]}}